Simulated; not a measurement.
{"formula": "ZnTe", "crystal": "ZnTe", "space_group": "F-43m", "property": "how much a point defect lowers the lattice thermal conductivity", "of": {"defect": "As on Zn's site", "site": "4a (0, 0, 0)", "charge": 1, "unpaired_electrons": 0, "guest's_distance_from_that_site_in_r²SCAN_Å": 0.0, "masses_amu": {"As": 74.9, "Zn": 65.4}, "1e20_per_cm3_as_percent_of_the_atoms": 0.29}, "series": ["Defects on Zn's site in ZnTe, at a charge of +1, as scatterers of heat", "As on Zn's site in ZnTe, at each charge, as a scatterer of heat", "As on Zn's site in different crystals, at a charge of +1, as a scatterer of heat"], "method": {"programs": "VASP 6.6.1 for the forces, phono3py 4.13 for three-phonon scattering and the Boltzmann equation, FourPhonon 1.3 for four-phonon scattering, and our own scripts for the sum over the three lowest branches, isotope scattering (by Tamura's formula), relaxations, force constants and T-matrix", "steps": ["The defect's spin and starting structure were taken from a separate search of ours in VASP, among several structures. By that search's energies in r²SCAN+rVV10, set against HSE06's band edges, this is its stable charge for Fermi levels from 0 to 1.23 eV above the valence-band top, in a gap of 2.32 eV.", "It was relaxed in r²SCAN in supercells of 64 and 216 sites, and from r²SCAN's structure in HSE06 and in PBEsol in 64, each at that method's own lattice constants, in a uniform background charge. Since one k-point can distort a defect in the small supercell, r²SCAN relaxed it there with 4 symmetric ones, and the force that one alone then leaves was taken out of the other two methods' relaxations. Its distances and stretching constants are given for the large supercell in r²SCAN, and for the small one in the other two.", "In each of those, force constants were calculated for the guest and its first neighbours, and for any far-moved or spin-bearing atoms and their neighbours, by moves of ±0.02 Å, with symmetry used for equivalent atoms. In r²SCAN's small supercell that was done for the nearest 17 atoms, out to about the second neighbours, and every method takes the outer ones' part from there. HSE06 and PBEsol take the change from the small supercell to the large one from r²SCAN. Further out, to about 12 Å, the change in the force constants comes from the defect's strain and the pure crystal's third-order constants.", "Each phonon's rate of scattering is the T-matrix's, which holds to all orders for one defect in an endless crystal (after Mingo and others, 2010). It's averaged over the defect's orientations, multiplied by the concentration, and added to the phonon's other rates. A rate that is given for a frequency is a weighted mean over the phonons within about 12% of it, each scaled to it as the fourth power (or within about 20% and as the square, for the pure crystal's). So near a sharp resonance it can be far from the rate at that very frequency. Mass and bonds interfere, so their separate parts don't add up to the whole. A resonance here is a frequency at which one scattering channel's phase shift rises through an odd multiple of π/2, where that channel scatters as strongly as it can. It may be sharp or very broad, and is counted only if the shift goes on by at least 0.1π before it falls back. The shifts are found with the crystal's spectrum smoothed over about 0.2% of its highest frequency, so a resonance that needs a sharper feature of that spectrum, such as a flat band's edge, isn't counted. In 200 tests on coarser grids of frequencies and wavevectors, 96% gave the same result within 3%. In the others the lowest resonance moved by up to 60%, or was found on only one grid.", "The pure crystal was relaxed in each method, at 0 K and with no thermal expansion. HSE06's was relaxed in r²SCAN with the hybrid's change in the forces and stress added, as found in a supercell of 64 atoms.", "Its harmonic force constants come from moving each atom by ±0.02 Å, in r²SCAN in a supercell of 216 atoms. HSE06's and PBEsol's are those, plus the method's own difference from r²SCAN in 64 atoms. Each supercell has one k-point, away from Γ, and a cutoff of 420 eV. The dipoles' long-range part has VASP's Born charges in PBEsol, and the electronic permittivity in r²SCAN from our DFT code. It's multiplied by 1.06 in HSE06 and 0.84 in PBEsol, as fitted to their distant force constants.", "Its third- and fourth-order constants were fitted to the forces in small, randomly shaken supercells, in r²SCAN and in PBEsol. HSE06 has no fit of its own. It takes r²SCAN's, with the third order multiplied by 0.99, the ratio of the two methods' cubic forces in one shaken supercell.", "The conductivity is the lattice's alone, with three-phonon, four-phonon and natural isotope scattering, and is a mean over directions unless one is named. Relaxation times were summed over a mesh of 29,791 wavevectors, except in the three lowest branches, which our own script summed over 6,000 distinct ones that crowd towards Γ. There the three- and four-phonon rates are interpolated, with the three-phonon ones near Γ calculated on meshes two and four times as fine. For longer waves than were calculated, both are taken to fall as the square of the frequency. What the full solution of the Boltzmann equation adds to the relaxation times' result was taken from a mesh of 9,261 wavevectors, and the tunnelling between branches was added."], "known_error": "This method missed our pass mark against measurements at 300 K. For 11 impurities that give few free carriers, r²SCAN's added thermal resistivity is typically off by a factor of 1.6, either way, where the mark was 1.5. The worst three are off by 2.5 to 3, and the conductivity itself typically by 22%. Of 21 pairs of their samples that differ clearly, 15 are in the right order. A twelfth impurity gave no result. It's much worse for dopants that give free carriers. For five in Si, 3C-SiC and GaN, the measured added resistivity is typically four times r²SCAN's, and can be far more, probably because the carriers' own scattering is left out. So these values aren't those of a crystal with that many free carriers. The change in the force constants is cut off beyond the nearest atoms, in every method alike. Against r²SCAN's own forces for a frozen sound wave, on ten dopants, that put the bonds' part of the scattering off by about 10% in the middle of the acoustic band, and by a typical factor of 1.5 (2.7 at worst) at the lowest frequencies tested, either way. Against published calculations of 12 defects, r²SCAN's added resistivity is within 40% for nine. For three shallow dopants it's about two to four times smaller than theirs, which we haven't explained."}, "results": {"r²SCAN": {"mean_conductivity_at_300_K_without_free_carriers_W_per_m_K": {"pure": 18.3, "1e17 per cm³": 18.2, "1e18 per cm³": 17.8, "1e19 per cm³": 15.1, "1e20 per cm³": 8.96, "1e21 per cm³": 3.65}, "defects_per_cm3_that_lower_it_by": {"a tenth": 4.8e+18, "half": 9.4e+19}, "with_1e20_defects_per_cm3": {"fall_at_300_K_percent": 51, "added_thermal_resistivity_at_300_K_m_K_per_kW": 57, "conductivity_at_300_K_with_part_of_the_scattering_W_per_m_K": {"the change of mass alone": 18.2, "the change of the bonds alone": 8.97}, "other_conductivities_W_per_m_K": {"at 200 K": {"pure": 29.7, "with_defects": 12.2}, "at 400 K": {"pure": 12.8, "with_defects": 7.08}, "at 600 K": {"pure": 7.64, "with_defects": 4.94}, "with boundaries that limit free paths to 20 nm, at 300 K": {"pure": 3.06, "with_defects": 2.4}, "with boundaries that limit free paths to 100 nm, at 300 K": {"pure": 6.65, "with_defects": 4.36}, "with boundaries that limit free paths to 1000 nm, at 300 K": {"pure": 13.0, "with_defects": 6.85}}, "below_which_half_of_the_heat_is_carried_by_relaxation_times_at_300_K": {"frequency_THz": {"pure": 1.0}, "free_path_nm": {"pure": 380}}, "mean_scattering_rates_of_phonons_at_300_K_per_ns": {"0.5 THz": {"by_the_defects": 0.74, "by_their_mass_alone": 0.00053, "by_their_bonds_alone": 0.73, "in_the_pure_crystal": 3.7}, "1 THz": {"by_the_defects": 40, "by_their_mass_alone": 0.016, "by_their_bonds_alone": 39, "in_the_pure_crystal": 6.8}, "1.5 THz": {"by_the_defects": 63, "by_their_mass_alone": 0.29, "by_their_bonds_alone": 63, "in_the_pure_crystal": 49}, "2 THz": {"by_the_defects": 32, "by_their_mass_alone": 0.48, "by_their_bonds_alone": 33, "in_the_pure_crystal": 67}}}, "lowest_resonance": "none up to 2.9 THz, below which over 90% of the pure crystal's heat is carried", "the_guest's_neighbours": [{"to": "4 Te", "distance_Å": 2.8, "stretching_constant_eV_per_Å2": 3.0}], "Zn's_neighbours_in_the_pure_crystal": [{"to": "4 Te", "distance_Å": 2.65, "stretching_constant_eV_per_Å2": 3.4}], "principal_stiffnesses_against_moving_that_atom_alone_eV_per_Å2": {"As": [6.3, 6.3, 6.3], "Zn in the pure crystal": [5.2, 5.2, 5.2]}}, "HSE06": {"mean_conductivity_at_300_K_without_free_carriers_W_per_m_K": {"pure": 17.5, "1e17 per cm³": 17.4, "1e18 per cm³": 16.9, "1e19 per cm³": 14.1, "1e20 per cm³": 8.22, "1e21 per cm³": 3.24}, "defects_per_cm3_that_lower_it_by": {"a tenth": 3.9e+18, "half": 8.2e+19}, "with_1e20_defects_per_cm3": {"fall_at_300_K_percent": 53, "added_thermal_resistivity_at_300_K_m_K_per_kW": 64, "conductivity_at_300_K_with_part_of_the_scattering_W_per_m_K": {"the change of mass alone": 17.4, "the change of the bonds alone": 8.23}, "other_conductivities_W_per_m_K": {"at 200 K": {"pure": 28.4, "with_defects": 11.1}, "at 400 K": {"pure": 12.2, "with_defects": 6.51}, "at 600 K": {"pure": 7.27, "with_defects": 4.54}, "with boundaries that limit free paths to 20 nm, at 300 K": {"pure": 2.95, "with_defects": 2.29}, "with boundaries that limit free paths to 100 nm, at 300 K": {"pure": 6.41, "with_defects": 4.1}, "with boundaries that limit free paths to 1000 nm, at 300 K": {"pure": 12.5, "with_defects": 6.34}}, "below_which_half_of_the_heat_is_carried_by_relaxation_times_at_300_K": {"frequency_THz": {"pure": 1.0}, "free_path_nm": {"pure": 390}}, "mean_scattering_rates_of_phonons_at_300_K_per_ns": {"0.5 THz": {"by_the_defects": 0.91, "by_their_mass_alone": 0.00055, "by_their_bonds_alone": 0.91, "in_the_pure_crystal": 3.7}, "1 THz": {"by_the_defects": 52, "by_their_mass_alone": 0.017, "by_their_bonds_alone": 51, "in_the_pure_crystal": 6.9}, "1.5 THz": {"by_the_defects": 63, "by_their_mass_alone": 0.3, "by_their_bonds_alone": 63, "in_the_pure_crystal": 51}, "2 THz": {"by_the_defects": 34, "by_their_mass_alone": 0.48, "by_their_bonds_alone": 35, "in_the_pure_crystal": 69}}}, "lowest_resonance": "none up to 2.8 THz, below which over 90% of the pure crystal's heat is carried", "the_guest's_neighbours": [{"to": "4 Te", "distance_Å": 2.78, "stretching_constant_eV_per_Å2": 3.3}], "Zn's_neighbours_in_the_pure_crystal": [{"to": "4 Te", "distance_Å": 2.66, "stretching_constant_eV_per_Å2": 3.4}], "principal_stiffnesses_against_moving_that_atom_alone_eV_per_Å2": {"As": [6.8, 6.8, 6.8], "Zn in the pure crystal": [5.2, 5.2, 5.2]}}, "PBEsol": {"mean_conductivity_at_300_K_without_free_carriers_W_per_m_K": {"pure": 21.6, "1e17 per cm³": 21.5, "1e18 per cm³": 20.8, "1e19 per cm³": 16.7, "1e20 per cm³": 9.28, "1e21 per cm³": 4.04}, "defects_per_cm3_that_lower_it_by": {"a tenth": 3.2e+18, "half": 6e+19}, "with_1e20_defects_per_cm3": {"fall_at_300_K_percent": 57, "added_thermal_resistivity_at_300_K_m_K_per_kW": 62, "conductivity_at_300_K_with_part_of_the_scattering_W_per_m_K": {"the change of mass alone": 21.5, "the change of the bonds alone": 9.3}, "other_conductivities_W_per_m_K": {"at 200 K": {"pure": 36.4, "with_defects": 12.7}, "at 400 K": {"pure": 14.7, "with_defects": 7.33}, "at 600 K": {"pure": 8.43, "with_defects": 5.11}, "with boundaries that limit free paths to 20 nm, at 300 K": {"pure": 2.9, "with_defects": 2.33}, "with boundaries that limit free paths to 100 nm, at 300 K": {"pure": 6.35, "with_defects": 4.23}, "with boundaries that limit free paths to 1000 nm, at 300 K": {"pure": 13.5, "with_defects": 6.82}}, "below_which_half_of_the_heat_is_carried_by_relaxation_times_at_300_K": {"frequency_THz": {"pure": 0.91}, "free_path_nm": {"pure": 560}}, "mean_scattering_rates_of_phonons_at_300_K_per_ns": {"0.5 THz": {"by_the_defects": 0.65, "by_their_mass_alone": 0.00059, "by_their_bonds_alone": 0.65, "in_the_pure_crystal": 3.5}, "1 THz": {"by_the_defects": 38, "by_their_mass_alone": 0.02, "by_their_bonds_alone": 37, "in_the_pure_crystal": 6.1}, "1.5 THz": {"by_the_defects": 48, "by_their_mass_alone": 0.37, "by_their_bonds_alone": 47, "in_the_pure_crystal": 62}, "2 THz": {"by_the_defects": 29, "by_their_mass_alone": 0.39, "by_their_bonds_alone": 29, "in_the_pure_crystal": 83}}}, "lowest_resonance": "none up to 2.5 THz, below which over 90% of the pure crystal's heat is carried", "the_guest's_neighbours": [{"to": "4 Te", "distance_Å": 2.79, "stretching_constant_eV_per_Å2": 3.3}], "Zn's_neighbours_in_the_pure_crystal": [{"to": "4 Te", "distance_Å": 2.63, "stretching_constant_eV_per_Å2": 3.7}], "principal_stiffnesses_against_moving_that_atom_alone_eV_per_Å2": {"As": [6.4, 6.4, 6.4], "Zn in the pure crystal": [5.5, 5.5, 5.5]}}}, "agreement": "At 300 K, 1e20 of these defects per cm³ lower the mean conductivity by 51% in r²SCAN, 53% in HSE06 and 57% in PBEsol. So the methods agree closely on the added resistivity, whose largest value is 1.13 times the smallest. Beside that of the Zn that it replaces, the guest's mean stiffness is 20% higher in r²SCAN, 32% higher in HSE06 and 18% higher in PBEsol. In every method the change of the bonds alone scatters more than that of mass. None of them has a resonance in the range that was searched.", "structure": {"host": {"cell_in_Å": {"r²SCAN": {"a": 6.114}, "HSE06": {"a": 6.138}, "PBEsol": {"a": 6.071}}, "sites_in_r²SCAN": [["Zn", "4a", 0.0, 0.0, 0.0], ["Te", "4c", 0.25, 0.25, 0.25]], "starting_structure": "a measured one from the Crystallography Open Database"}, "the_guest's_place_in_r²SCAN_as_fractions_of_the_cell": [0.0, 0.0, 0.0], "nearby_atoms_in_r²SCAN_in_Å_from_the_guest_with_x_along_a_and_y_in_the_plane_of_a_and_b": [["As", 0.0, 0.0, 0.0], ["Te", 1.62, 1.62, 1.62], ["Te", -1.62, -1.62, 1.62], ["Te", -1.62, 1.62, -1.62], ["Te", 1.62, -1.62, -1.62], ["Zn", 3.11, 3.11, -0.04], ["Zn", -3.11, -3.11, -0.04], ["Zn", -3.11, -0.04, -3.11], ["Zn", 0.04, 3.11, -3.11], ["Zn", 3.11, -0.04, 3.11], ["Zn", 0.04, -3.11, 3.11], ["Zn", 3.11, -3.11, 0.04], ["Zn", -0.04, -3.11, -3.11], ["Zn", 3.11, 0.04, -3.11], ["Zn", -3.11, 3.11, 0.04], ["Zn", -3.11, 0.04, 3.11], ["Zn", -0.04, 3.11, 3.11]]}, "notes": {"on all the methods": ["These values are for this defect alone, spread at random, with no clusters or precipitates. The higher concentrations may be far more than the crystal can dissolve.", "A charged defect comes with free carriers or with other defects that balance its charge, and their own scattering is left out, as is any heat that carriers conduct. For a shallow dopant, the free carriers can scatter more than the dopant does.", "The charge's pull on the ions is included only within the supercell. In 16 tests in r²SCAN, carrying it on to 11 Å by Coulomb's law typically raised the added resistivity by about 10% (from −4 to +21%), so it's probably a little low here, unless other charges screen that pull. The rates at the lowest frequencies typically rose by half, and at most nearly threefold, while some others fell. In 56 more tests it moved the lowest resonance by over 10% in about a tenth, and at most by a factor of two.", "Spin–orbit coupling is left out.", "In r²SCAN, the added resistivity at 1e20 per cm³ changes by 1% without the finest mesh of wavevectors, by relaxation times, and by 2.5% if the second neighbours' own force constants come from the strain alone.", "In the small supercell, one k-point leaves a force of up to 0.14 eV/Å in r²SCAN on the structure that was relaxed with several. So the defect feels its periodic images strongly there, and the other methods' differences from r²SCAN are less sure.", "The pure crystal's own force constants and scattering rates were calculated once beforehand, in 942 core-hours, which the runs below leave out.", "VASP prints its BRMIX warning once in a charged cell's first, rough run, since that starts from neutral atoms' density. That one is harmless."], "on r²SCAN": ["Left free, it lost some of the symmetry of r²SCAN's structure in the small supercell, but gained under 1 meV by that. The single k-point lacks that symmetry too and is the likely cause, so it was relaxed again with the symmetry held, and that is the structure used."], "on PBEsol": ["Left free, it lost some of the symmetry of r²SCAN's structure in the small supercell, but gained under 1 meV by that. The single k-point lacks that symmetry too and is the likely cause, so it was relaxed again with the symmetry held, and that is the structure used."]}, "run_times": ["r²SCAN relaxation in VASP, 5 runs (64 to 216 atoms): 1,458 to 9,263 s each on 32 vCPUs (AMD EPYC, Intel Xeon).", "r²SCAN relaxation in VASP (64 atoms): 353 s on 16 vCPUs (Intel Xeon).", "r²SCAN force constants in VASP, 2 runs (64 atoms): 962 to 1,666 s each on 16 vCPUs (AMD EPYC, Intel Xeon).", "the change in the force constants, and the supercell's stability, 8 runs: 1 to 2 s each on 4 vCPUs (AMD EPYC, Intel Xeon).", "r²SCAN force constants in VASP, 2 runs (216 atoms): 8,374 to 9,154 s each on 32 vCPUs (AMD EPYC, Intel Xeon).", "the T-matrix, and the Boltzmann equation in phono3py, 3 runs: 444 to 617 s each on 16 vCPUs (AMD EPYC, Intel Xeon).", "the scattering's phase shifts, for any resonances, 3 runs: 66 to 91 s each on 16 vCPUs (AMD EPYC).", "HSE06 relaxation in VASP (64 atoms): 870 s on 32 vCPUs (Intel Xeon).", "HSE06 force constants in VASP, 2 runs (64 atoms): 2,270 to 3,473 s each on 32 vCPUs (AMD EPYC, Intel Xeon).", "PBEsol relaxation in VASP, 2 runs (64 atoms): 170 to 266 s each on 16 vCPUs (AMD EPYC, Intel Xeon).", "PBEsol force constants in VASP (64 atoms): 667 s on 16 vCPUs (AMD EPYC)."]}